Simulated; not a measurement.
{"formula": "InGaN2", "space_group": "I-42d", "property": "Seebeck coefficient against doping and temperature", "of": {"carriers": "holes"}, "method": {"name": "Boltzmann equation at a constant relaxation time, on r²SCAN's bands with spin–orbit coupling", "program": "The DFT code and BoltzTraP2 26.3.1", "known_error": "In our tests on 18 doped crystals with gaps under 1 eV in r²SCAN, it missed 76 measured coefficients by 24 μV/K in the median, and nine in ten by under 100."}, "notes": ["BoltzTraP2 interpolated the bands from 204 k-points that symmetry leaves distinct, and misses further points near the edges by about 2 meV.", "Each mass is that of one parabolic band with as many holes and the same conductivity or Seebeck coefficient. Those are of the holes alone, and count the undoped crystal's own among them.", "The values without an axis are for grains of all orientations side by side.", "While one sign of carrier conducts, the coefficient depends on how the relaxation time changes with energy, and not on its length. The second set of values has scattering in proportion to the density of states, which in doped crystals missed measurements by more, nearly always falling short, and sometimes had the wrong sign.", "Doping only moves the Fermi level in the static crystal's bands, which is crude at 10²¹ per cm³. Phonon drag and polarons are left out, and whether the crystal can be so doped or so heated isn't calculated."], "caution": "Some of these results are doubtful; see the notes after them.", "values": {"net_doping_per_cm3": [1e+18, 1e+19, 1e+20, 1e+21], "seebeck_coefficient_microvolt_per_K": {"300 K": [607, 411, 229, 83], "600 K": [713, 517, 322, 144], "900 K": [227, 562, 376, 189]}, "seebeck_coefficient_with_scattering_by_density_of_states_microvolt_per_K": {"300 K": [474, 283, 140, 54], "600 K": [399, 429, 247, 101], "900 K": [-469, -102, 297, 138]}, "seebeck_coefficient_by_axis_microvolt_per_K": {"a": {"300 K": [611, 414, 229, 83], "600 K": [713, 517, 322, 144], "900 K": [223, 562, 375, 188]}, "c": {"300 K": [600, 405, 228, 84], "600 K": [712, 516, 322, 145], "900 K": [236, 563, 376, 190]}}, "conductivity_over_relaxation_time_1e18_per_ohm_m_s": {"300 K": [0.028, 0.28, 2.7, 27], "600 K": [0.027, 0.27, 2.7, 26], "900 K": [0.048, 0.26, 2.6, 25]}, "conductivity_over_relaxation_time_by_axis_1e18_per_ohm_m_s": {"a": {"300 K": [0.027, 0.27, 2.7, 26], "600 K": [0.026, 0.26, 2.6, 26], "900 K": [0.047, 0.26, 2.5, 25]}, "c": {"300 K": [0.03, 0.3, 2.9, 28], "600 K": [0.028, 0.28, 2.8, 27], "900 K": [0.049, 0.27, 2.7, 26]}}, "undoped_seebeck_coefficient_microvolt_per_K": {"600 K": -492, "900 K": -307}, "undoped_seebeck_coefficient_with_scattering_by_density_of_states_microvolt_per_K": {"600 K": -596, "900 K": -373}, "undoped_seebeck_coefficient_by_axis_microvolt_per_K": {"a": {"600 K": -494, "900 K": -309}, "c": {"600 K": -488, "900 K": -303}}, "undoped_conductivity_over_relaxation_time_1e18_per_ohm_m_s": {"600 K": 0.0033, "900 K": 0.076}, "undoped_conductivity_over_relaxation_time_by_axis_1e18_per_ohm_m_s": {"a": {"600 K": 0.0033, "900 K": 0.075}, "c": {"600 K": 0.0034, "900 K": 0.077}}, "undoped_carriers_of_each_sign_per_cm3": {"600 K": 1.2e+16, "900 K": 3e+17}, "fermi_level_below_the_valence_band_top_eV": {"300 K": [-0.1, -0.04, 0.03, 0.15], "600 K": [-0.28, -0.16, -0.03, 0.13], "900 K": [-0.47, -0.3, -0.12, 0.1]}, "conductivity_mass_in_electron_masses": {"300 K": [1.0, 1.0, 1.0, 1.1], "600 K": [1.0, 1.1, 1.1, 1.1], "900 K": [1.1, 1.1, 1.1, 1.1]}, "seebeck_mass_in_electron_masses": {"300 K": [2.4, 2.4, 2.6, 2.9], "600 K": [2.8, 2.8, 2.8, 2.9], "900 K": [2.9, 2.9, 2.9, 2.9]}, "highest_power_factor_over_relaxation_time_1e10_W_per_m_K2_s": {"300 K": 20, "600 K": 54, "900 K": 90}, "doping_at_that_power_factor_per_cm3": {"300 K": 5e+20, "600 K": 1e+21, "900 K": 1e+21}, "seebeck_coefficient_at_that_power_factor_microvolt_per_K": {"300 K": 123, "600 K": 144, "900 K": 189}, "gap_of_these_bands_eV": 0.78}, "structure": {"cell": {"a": 4.771, "c": 9.364}, "sites": [["In", "4a", 0, 0, 0], ["Ga", "4b", 0, 0, 0.5], ["N", "8d", 0.2863, 0.25, 0.125]], "relaxed_in": "r²SCAN", "starting_structure": "a calculated one from the Alexandria database"}, "ground_state": {"method": "r²SCAN", "program": "dft", "energy_above_hull_meV_per_atom": 33, "magnetic_order": "none"}, "notes_on_the_results": {"notes": ["The undoped crystal's own electrons and holes change the coefficient by 10 μV/K or more up to 10¹⁹ per cm³ at 900 K, and the second set's often at heavier doping and lower temperature too. Those values hang on the gap, and on giving electrons and holes the same relaxation time. r²SCAN usually makes a gap too narrow. HSE06 gives these bands a gap of 1.50 eV.", "The bands have a gap of 0.78 eV, against a gap of 0.77 eV without spin–orbit coupling.", "Within 0.3 eV of their top, the valence bands have maxima at Γ (one valley) and at Γ (one valley, shared by 2 bands, 0.04 eV lower).", "The undoped values hang on the gap, and the coefficient above all on the assumption that electrons and holes have the same relaxation time. At 600 K they hold only for a perfect crystal, since a real one's defects can outnumber so few carriers. At 300 K the gap is too wide for the sums to give them.", "The highest power factor is sought among the dopings of 10¹⁷ to 10²¹ per cm³ that give the coefficient the carriers' own sign, and leave the Fermi level within 0.5 eV of the gap. At 600 and 900 K it is still rising at one of those limits.", "The remaining notes are on the crystal's structure and ground state.", "At its size, the gap in r²SCAN is typically 20 to 40% too narrow, by our tests, and can be under half the real one."]}, "run_times": {"this_property": ["r²SCAN+SOC single point with band energies, 3 runs (8 atoms, 200 k-points): from 11 s (bands at 84 k-points) to 14 s (bands at 88 k-points) on 16 vCPUs (AMD EPYC), summing to 37 s.", "r²SCAN+SOC single point with band energies (8 atoms, 200 k-points, bands at 8 k-points): 15 s on 4 vCPUs (AMD EPYC).", "BoltzTraP2, band interpolation and Boltzmann transport (8 atoms, 14 bands, 204 irreducible k-points): 18 s on 4 vCPUs (AMD EPYC).", "BoltzTraP2, band interpolation and search for valleys (8 atoms, 14 bands, 204 irreducible k-points): 15 s on 4 vCPUs (AMD EPYC).", "Together these used 13 vCPU-minutes."]}}